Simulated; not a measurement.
{"formula": "BaZnTe2O7", "space_group": "Ama2", "property": "surface energy and band edges", "of": {"face": "(1 2 0)", "terminations": ["O, with Zn at 0.09 Å beneath it as cut", "Zn, with Ba at 0.68 Å beneath it as cut"]}, "method": {"name": "r²SCAN on a slab", "program": "dft"}, "notes": ["The cut breaks 8.6 Ba–O (2.80 to 3.02 Å), 5.7 Zn–O (2.01 to 2.08 Å) and 1.4 Te–O (2.00 Å) bonds per nm², for the two new faces together.", "The slab's two sides differ, so its energy and stress are their means, and any pair of numbers is in the order of the terminations.", "The slab is bare and stoichiometric. A learned potential (PET-OMat) chose its cut.", "The values leave out spin–orbit coupling.", "The remaining notes are on the crystal's structure and ground state.", "The gap of an oxide of Zn, Cd, In or tetravalent Sn in r²SCAN is often half the real one."], "caution": "Some of these results are doubtful; see the notes after them.", "structure": {"cell": {"a": 5.56, "b": 15.405, "c": 7.323}, "sites": [["Ba", "4b", 0.25, 0.2105, 0], ["Zn", "4b", 0.25, 0.1152, 0.4838], ["Te", "4b", 0.25, 0.4223, 0.7385], ["Te", "4b", 0.25, 0.4266, 0.2547], ["O", "4a", 0, 0, 0.1287], ["O", "4b", 0.25, 0.3654, 0.4985], ["O", "4b", 0.25, 0.4841, 0.9669], ["O", "8c", 0.006, 0.1443, 0.6894], ["O", "8c", 0.0061, 0.3442, 0.8092]], "relaxed_in": "r²SCAN", "starting_structure": "a measured one from the Crystallography Open Database", "slab": {"atoms": 110, "thickness_A": 22.5, "surface_cell": {"a": 7.32, "b": 10.18, "gamma": 68.9}}}, "values": {"mean_surface_energy_J_per_m2": null, "ionisation_energy_eV": null, "electron_affinity_eV": null}, "ground_state": {"method": "r²SCAN", "program": "dft", "energy_above_hull_meV_per_atom": 0, "magnetic_order": "none"}, "notes_on_the_results": {"notes": ["As cut, the slab has an electric field inside, from a polar cut or from charge that passes between its sides, and it wasn't relaxed. Another termination of this face needn't have one. Such a field tilts a slab's levels, and makes its energy depend on its thickness. So its figures are unreliable, and none is given as a value."], "on_the_method": {"known_error": "None applies, since it gives no value."}}, "run_times": {"this_property": ["The learned potential PET-OMat, first guess at the structure, which DFT may not use (22 atoms): 14 s on 4 vCPUs (AMD EPYC).", "The learned potential PET-OMat, screening and relaxations of candidate slabs, 5 runs (at most 128 atoms): from 71 s (1 face) to 9.6 min (13 faces) on 16 vCPUs, summing to 20 min.", "r²SCAN relaxation in a fixed cell, 2 runs (9 k-points, cell with vacuum): 26 s (44 atoms, 7 steps) and 39 s (66 atoms, 5 steps) on 16 vCPUs (AMD EPYC).", "r²SCAN single point, 7 runs: from 18 s (22 atoms, 48 k-points) to 55 s (44 atoms, 12 k-points, cell with vacuum) on 4 vCPUs (AMD EPYC), summing to 3.6 min.", "r²SCAN single point, 15 runs: from 28 s (66 atoms, 12 k-points, cell with vacuum) to 8.7 min (132 atoms, 30 k-points, cell with vacuum) on 16 vCPUs (AMD EPYC), summing to 38 min.", "r²SCAN single point with band energies (66 atoms, 12 k-points, bands at 22 k-points, cell with vacuum): 69 s on 16 vCPUs (AMD EPYC).", "r²SCAN single point with band energies, 2 runs (22 atoms, bands at 1 k-point): 13 s (32 k-points) and 20 s (36 k-points) on 4 vCPUs (AMD EPYC).", "HSE06 single point with band energies (22 atoms, 36 k-points, bands at 2 k-points): 51 s on 16 vCPUs (AMD EPYC).", "HSE06 single point (44 atoms, 6 k-points, cell with vacuum): 70 s on 16 vCPUs (AMD EPYC).", "Together these used 17 vCPU-hours.", "These runs were for 6 cuts of its faces together."]}}